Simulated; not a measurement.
{"formula": "Sr3Zn2Ge3", "space_group": "Cmcm", "property": "electric field gradients and quadrupole couplings", "method": {"name": "r²SCAN", "program": "dft", "known_error": "In our tests on 74 crystals, 83 quadrupole couplings of various elements lay typically 10% from the measured ones, and within 25% four times in five, though small ones can be far off."}, "notes": ["The gradients are for atoms at rest. Vzz is the tensor's principal value of largest size. A coupling is the size of eQVzz/h, for the isotope's tabulated quadrupole moment Q (Stone, IAEA, INDC(NDS)-0833, 2021). A site's number counts its element's sites in the structure's order."], "caution": "Some of these results are doubtful; see the notes after them.", "structure": {"cell": {"a": 4.701, "b": 10.881, "c": 15.183}, "sites": [["Sr", "4c", 0, 0.1193, 0.25], ["Sr", "8f", 0, 0.4027, 0.1087], ["Zn", "8f", 0, 0.2929, 0.5939], ["Ge", "4c", 0, 0.8145, 0.25], ["Ge", "8f", 0, 0.1125, 0.033]], "relaxed_in": "r²SCAN", "starting_structure": "a guess, made by putting other elements into a known structure and scaling its cell"}, "values": {"sites": {"Sr1": {"Vzz_1e21_V_per_m2": 1.56, "asymmetry": 0.43, "isotope": "87Sr", "quadrupole_coupling_size_MHz": 11.5, "highest_NQR_line_MHz": 1.89}, "Sr2": {"Vzz_1e21_V_per_m2": 5.11, "asymmetry": 0.26, "isotope": "87Sr", "quadrupole_coupling_size_MHz": 37.7, "highest_NQR_line_MHz": 6.25}, "Zn": {"Vzz_1e21_V_per_m2": -1.95, "asymmetry": 0.27, "Vzz_axis": "towards a neighbouring Ge", "isotope": "67Zn", "quadrupole_coupling_size_MHz": 5.75, "highest_NQR_line_MHz": 1.7}, "Ge1": {"Vzz_1e21_V_per_m2": -9.67, "asymmetry": 0.45, "isotope": "73Ge", "quadrupole_coupling_size_MHz": 45.8, "highest_NQR_line_MHz": 7.51}, "Ge2": {"Vzz_1e21_V_per_m2": 8.61, "asymmetry": 0.69, "isotope": "73Ge", "quadrupole_coupling_size_MHz": 40.8, "highest_NQR_line_MHz": 6.53}}}, "ground_state": {"method": "r²SCAN", "program": "dft", "energy_above_hull_meV_per_atom": 79, "magnetic_order": "none"}, "notes_on_the_results": {"notes": ["At Sr1, Sr2, Ge1 and Ge2, a coarser mesh of k-points may change the gradient by up to a quarter, or by 0.04 × 10²¹ V/m² where it is small."]}, "run_times": {"this_property": ["r²SCAN single point with electric field gradients, 2 runs (16 atoms): 27 s (288 k-points) and 31 s (480 k-points) on 16 vCPUs (Intel Xeon)."]}}